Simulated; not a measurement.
{"formula": "Ag2ScGaSe4", "space_group": "I-4", "property": "Raman spectrum", "method": {"name": "harmonic modes at Γ, from force constants by displacements in r²SCAN+rVV10, and Born charges and Raman tensors by perturbation theory in r²SCAN, with Placzek's formula for a powder's areas at 532 nm and 300 K, off resonance", "program": "The DFT code, with our own scripts for the modes, their symmetries and their areas", "known_error": "In our tests on 40 insulators, half of 110 measured Raman lines were met within 1.4%, and nine in ten within 7%; the line of largest area was the one that is measured strongest in 8 of 10 crystals (whose spectra we took from memory), and no efficiency was set against a measured one."}, "notes": ["Strongest means of largest area. Widths aren't calculated, and a narrow line may stand taller.", "Only a few kinds of bond are examined in naming a mode's motion, so it may also stretch others.", "Stability away from Γ wasn't calculated.", "The remaining notes are on the crystal's structure and ground state.", "r²SCAN+rVV10 puts Cu's and Ag's filled d levels too high, so such a compound's gap is typically 0.6 to 1.1 eV too narrow, and can close."], "caution": "Some of these results are doubtful; see the notes after them.", "structure": {"cell": {"a": 5.967, "c": 11.615}, "sites": [["Ag", "2a", 0, 0, 0], ["Ag", "2c", 0, 0.5, 0.25], ["Sc", "2b", 0, 0, 0.5], ["Ga", "2d", 0, 0.5, 0.75], ["Se", "8g", 0.2278, 0.263, 0.63]], "relaxed_in": "r²SCAN+rVV10", "starting_structure": "a calculated one from the Alexandria database"}, "values": {"lines_allowed_by_symmetry": 15, "strongest_line_cm-1": 169, "strongest_line_percent_of_area": 47, "strongest_line_efficiency_1e-9_per_cm_per_sr": 2900, "total_efficiency_1e-9_per_cm_per_sr": 6300, "lines": [{"frequency_cm-1": 19, "symmetry": "E", "area_percent_of_strongest": null, "kinetic_energy_and_motion": "Ag 63%, Se 32%"}, {"frequency_cm-1": 43, "symmetry": "B", "area_percent_of_strongest": null, "kinetic_energy_and_motion": "Ag 63%, Se 20%, Ga 16%"}, {"frequency_cm-1": 57, "symmetry": "B", "area_percent_of_strongest": 10, "kinetic_energy_and_motion": "Ag 54%, Se 32%"}, {"frequency_cm-1": 72, "symmetry": "E", "area_percent_of_strongest": 28, "kinetic_energy_and_motion": "Se 39%, Ag 30%, Ga 16%"}, {"frequency_cm-1": 126, "symmetry": "E", "area_percent_of_strongest": 8, "kinetic_energy_and_motion": "Ag 44%, Se 38%"}, {"frequency_cm-1": 140, "symmetry": "B", "area_percent_of_strongest": 12, "kinetic_energy_and_motion": "Se 59%, Ag 23%, Ga 16%"}, {"frequency_cm-1": 151, "symmetry": "A", "area_percent_of_strongest": "<1", "kinetic_energy_and_motion": "Se 100%"}, {"frequency_cm-1": 154, "symmetry": "B", "area_percent_of_strongest": 8, "kinetic_energy_and_motion": "Se 68%, Ag 26%"}, {"frequency_cm-1": 155, "symmetry": "E", "area_percent_of_strongest": 17, "kinetic_energy_and_motion": "Se 68%, Ag 29%"}, {"frequency_cm-1": 169, "symmetry": "A", "area_percent_of_strongest": 100, "kinetic_energy_and_motion": "Se 100%"}, {"frequency_cm-1": 208, "symmetry": "A", "area_percent_of_strongest": 3, "kinetic_energy_and_motion": "Se 100%"}, {"frequency_cm-1": 236, "symmetry": "E", "area_percent_of_strongest": 3, "kinetic_energy_and_motion": "Ga 56%, Se 43%; stretches Ga–Se"}, {"frequency_cm-1": 241, "symmetry": "B", "area_percent_of_strongest": 1, "kinetic_energy_and_motion": "Ga 54%, Se 45%; stretches Ga–Se"}, {"frequency_cm-1": 274, "symmetry": "E", "area_percent_of_strongest": 18, "kinetic_energy_and_motion": "Sc 70%, Se 30%; stretches Sc–Se"}, {"frequency_cm-1": 283, "symmetry": "B", "area_percent_of_strongest": 6, "kinetic_energy_and_motion": "Sc 72%, Se 27%; stretches Sc–Se"}], "optical_modes_by_where_symmetry_allows_them": {"Raman": "3A", "Raman and infrared": "6B + 6E"}, "mean_electronic_permittivity": 6.95}, "ground_state": {"method": "r²SCAN+rVV10", "program": "dft", "energy_above_hull_meV_per_atom": 101, "magnetic_order": "none"}, "notes_on_the_results": {"notes": ["Its lines under 50 cm⁻¹ aren't counted among the strongest, in the shares or in the efficiencies. They lie close to the laser's own line, and their areas go nearly as the inverse square of an unsure frequency. As calculated, and in percent of the strongest line above 50 cm⁻¹, those areas are 10 at 19 and 4 at 43 cm⁻¹.", "In the vibration at 169 cm⁻¹, with the largest move of an atom taken as 0.1 Å, the first-order changes of length include +0.05 Å for Ga–Se (2.41 Å long), +0.06 Å for Sc–Se (2.57 Å long) and −0.06 Å for Ag–Se (2.63 to 2.65 Å long).", "For the three strongest lines above 50 cm⁻¹, the sites with at least 15% of the kinetic energy are: Se (100%) in the A line at 169 cm⁻¹; Se (39%), Ag1 (21%) and Ga (16%) in the E line at 72 cm⁻¹; Sc (70%) and Se (30%) in the E line at 274 cm⁻¹. An element's sites are numbered in the structure's order.", "With a least direct gap of only 1.90 eV in r²SCAN+rVV10, the Raman strengths are rough, and in our test a gap of 1.2 eV gave ZnO the wrong strongest line. They grow fast as a gap narrows, so any error in the gap shows in them, and a laser of 2.33 eV that is near the real gap, or above it, gives other strengths, by resonance.", "The lowest frequency is too near zero to tell whether the crystal would distort, since for such a vibration a real one under 20 cm⁻¹ can't be told from an imaginary one.", "Polar modes are given at their transverse frequencies, with only the Raman area that is scattered within about 15 cm⁻¹ of those. Their longitudinal and oblique waves scatter at other frequencies, up to 308 cm⁻¹, and are left out of the lines, the total and the shares."]}, "run_times": {"this_property": ["r²SCAN+rVV10 finite-difference Γ-point phonons with their ground state (8 atoms, 75 k-points): 50 s on 16 vCPUs (Intel Xeon).", "r²SCAN DFPT permittivity and Born charges with their ground state (8 atoms, 75 k-points, further k-points of its own for the field's response): 51 s on 16 vCPUs (Intel Xeon).", "r²SCAN DFPT Raman tensors and χ⁽²⁾ with their ground state (8 atoms, 4×4×4 k-mesh, 7×7×7 k-mesh for the density and further k-points of its own for the field's response): 4.5 min on 16 vCPUs (Intel Xeon).", "Together these used 1.7 vCPU-hours."]}}